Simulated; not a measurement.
{"formula": "FrNa2AsS4", "space_group": "I-42m", "property": "refractive index and optical absorption", "method": {"name": "r²SCAN+rVV10 by independent particles, moved to HSE06's gap, without excitons, local fields, phonons or spin–orbit coupling", "program": "dft", "known_error": "In our tests on 54 crystals with direct gaps over 1.2 eV, it missed the refractive index measured below the gap by 3% on average, while Abbe numbers were about a quarter too high, and absorption near the edge was often only half the measured."}, "notes": ["The onsets share the error of HSE06's gap. In our tests on 150 semiconductors to which it gave 1 to 4 eV, HSE06 missed the measured gap by 0.3 eV on average, and was up to about 1 eV too narrow in ionic ones.", "Coordinates of k are in the reciprocal axes of the conventional cell.", "The remaining notes are on the crystal's structure and ground state.", "Nearly all the compounds of Fr from which the hull is built are copies of like elements' compounds, so a missing competing phase is likelier than usual.", "The gap in r²SCAN+rVV10 is typically 20 to 30% too narrow, by our tests."], "values": {"refractive_index_at_long_wavelengths": 1.97, "electronic_permittivity": 3.88, "refractive_index_at_589_nm": 2.04, "refractive_index_at_589_nm_by_polarisation": {"across c": 2.04, "along c": 2.02}, "birefringence_at_long_wavelengths": 0.021, "birefringence_at_589_nm": 0.022, "abbe_number": 20, "onset_of_direct_absorption_at_1_per_μm_eV": 3.75, "onset_above_band_gap_eV": 0.52, "onset_of_direct_absorption_at_10_per_μm_eV": 4.28, "direct_absorption_at_589_nm_per_μm": 0, "efficiency_of_an_ideal_solar_cell_0.5_μm_thick_by_direct_absorption_percent": 0.7}, "structure": {"cell": {"a": 7.202, "c": 8.779}, "sites": [["Fr", "2a", 0, 0, 0], ["Na", "4d", 0, 0.5, 0.25], ["As", "2b", 0, 0, 0.5], ["S", "8i", 0.1764, 0.1764, 0.3606]], "relaxed_in": "r²SCAN+rVV10", "starting_structure": "a guess, made by putting other elements into another crystal's structure, with its cell estimated from like compounds, by learned potentials and a fit to DFT's volumes"}, "ground_state": {"method": "r²SCAN+rVV10", "program": "dft", "energy_above_hull_meV_per_atom": 30, "magnetic_order": "none"}, "notes_on_the_results": {"notes": ["Every transition is moved up by 0.85 eV, which makes the least direct gap 3.31 eV, as in HSE06. The band gap in HSE06 is 3.23 eV, and without phonons nothing is absorbed between the two.", "The transition across r²SCAN+rVV10's least direct gap, at the zone-boundary point k = (0, 0, 1), is forbidden or nearly so: its Kane energy 2|p|²/m is under 0.01 eV. The first transition at that point whose mean Kane energy is 1 eV or more lies 2.41 eV higher.", "Direct absorption that is under 1 per μm, but can still matter in a thick piece, begins at the least direct gap of 3.31 eV.", "Up to 10 eV, the mean ε₂, smoothed by 0.1 eV, has peaks of 2.9 at 4.7 eV, 6.1 at 6.9 eV, 6.5 at 7.6 eV and 6.2 at 9.2 eV."]}, "run_times": {"this_property": ["HSE06 single point with band energies (8 atoms, 75 k-points, bands at 4 k-points): 27 s on 16 vCPUs (Intel Xeon).", "r²SCAN+rVV10 single point with independent-particle optics, 2 runs (8 atoms, 72 k-points): 28 s (1 k-point for the optics, 16 empty bands) and 2.2 min (41 empty bands, k·p interpolation between the k-points) on 4 vCPUs (Intel Xeon).", "Together these used 18 vCPU-minutes."]}}